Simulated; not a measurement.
{"formula": "BaCu2RhF8", "space_group": "C2/m", "property": "magnetic ground state among collinear orders", "method": {"name": "r²SCAN+U (U = 3 eV on Cu)", "program": "dft", "known_error": "It can choose the wrong order, or give one to a crystal that really has none, and on three antiferromagnets of divalent Cu in our tests, r²SCAN with a U made the strongest coupling 1.3 to 1.9 times the measured one. Its competing phases and elements may have used any of our builds. Put on one zero, their energies agreed within 0.13 meV per atom in nine of ten, but about one magnetic run in fifty ended in another state."}, "notes": ["The moments are spins alone, and a site's is that within a sphere whose radius is about 0.4 of its atom's shortest bond."], "caution": "Some of these results are doubtful; see the notes after them.", "values": {"magnetic_order": "ferromagnetic", "kind_of_order_is_decided_in_this_method": false, "net_moment_μB_per_formula_unit": 1.0, "magnetisation_T": 0.068, "site_moments_μB": {"Cu": 0.41}, "spin_polarisation_at_fermi_level_percent": -100, "whole_band_gap_of_the_insulating_spin_eV": 2.56, "list_of_orders": [{"order": "parallel spins", "energy_meV_per_magnetic_atom": 0}, {"order": "spins opposed in none of the Cu–Cu pairs at 4.28 Å, none at 4.32 Å and all at 5.30 Å", "energy_meV_per_magnetic_atom": 0.4}, {"order": "spins opposed in all of the Cu–Cu pairs at 4.28 Å, all at 4.32 Å and none at 5.30 Å", "energy_meV_per_magnetic_atom": 8.6}, {"order": "spins opposed in all of the Cu–Cu pairs at 4.28 Å, all at 4.32 Å and all at 5.30 Å", "energy_meV_per_magnetic_atom": 9.0}]}, "structure": {"cell": {"a": 8.061, "b": 5.446, "c": 7.857, "beta": 94.02}, "sites": [["Ba", "2a", 0, 0, 0], ["Cu", "4i", 0.3289, 0, 0.6997], ["Rh", "2c", 0, 0, 0.5], ["F", "4i", 0.241, 0, 0.4694], ["F", "4i", 0.3229, 0, 0.9392], ["F", "8j", 0.0197, 0.2354, 0.6936]], "relaxed_in": "r²SCAN+U (U = 3 eV on Cu)", "starting_structure": "a calculated one from the Alexandria database"}, "ground_state": {"method": "r²SCAN+U", "program": "dft", "energy_above_hull_meV_per_atom": 166}, "notes_on_the_results": {"notes": ["By their coarse meshes of k-points, the list's energies can be several meV off.", "The polarisation is averaged over about 0.1 eV, and is negative since it favours the minority spin.", "The magnetic order is undecided, since the lowest states are too close to rank with confidence. One of them has opposed spins and no net moment, and the values are for another.", "This is the lowest state found from 14 collinear starts. The list's distances and energies, per Cu, are from rougher runs with fewer k-points, on the structure relaxed from parallel spins. With the full k-points, and relaxed only where that promised a gain, the best other state lies 0.5 meV per Cu higher. The list leaves out further states, from +9.2 up.", "The electrons with a U may settle in several states, and this is the lowest that a search found in this cell.", "The ground state's Fermi level lies about 0.4 eV above a gap of about 0.8 eV, with 1 electron between them for every 12 atoms, and about 0.2 eV below a gap of about 1.1 eV, with 1 hole between them for every 12 atoms. It is a half-metal, with its gap in the majority spin.", "The crystal comes out as a metal with its U, which suits insulators: a U favours moments, and an order of charges or orbitals that would open a gap can be missed."]}}